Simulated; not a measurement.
{"formula": "BaMnP2O7", "space_group": "P2_1/c", "property": "Bader charges", "method": {"name": "r²SCAN+U (U = 1.7 eV on Mn), with Bader's analysis of the density", "program": "our DFT code", "known_error": "In our tests on over 100 crystals, our DFT code's and VASP's mean charges of an element differed by 0.01 e in the median, and by about 0.3 e at most, in perchlorates, where our DFT code's match a calculation with all the electrons."}, "notes": ["A Bader charge is not an oxidation state: in a salt it's usually smaller, and in an alloy it also counts how the atoms share the space.", "Our own script averages the atoms' charges, and gives any maximum of the density on a bond between two like atoms of a non-metal or metalloid to those atoms.", "The remaining notes are on the crystal's structure and ground state.", "In our tests on oxides of divalent Mn or Ni, the gap in r²SCAN with a U was mostly too narrow, by up to 1.8 eV.", "r²SCAN+U can choose the wrong magnetic order, or give one to a crystal that really has none."], "structure": {"cell": {"a": 5.579, "b": 8.593, "c": 14.042, "beta": 112.97}, "sites": [["Ba", "4e", 0.0594, 0.1417, 0.2799], ["Mn", "4e", 0.4268, 0.1583, 0.6081], ["P", "4e", 0.2054, 0.693, 0.0184], ["P", "4e", 0.4138, 0.55, 0.6624], ["O", "4e", 0.0624, 0.1675, 0.4795], ["O", "4e", 0.2116, 0.6789, 0.9111], ["O", "4e", 0.2838, 0.6276, 0.5494], ["O", "4e", 0.2967, 0.0816, 0.796], ["O", "4e", 0.2898, 0.6254, 0.7312], ["O", "4e", 0.3431, 0.1211, 0.1479], ["O", "4e", 0.4132, 0.5925, 0.0985]], "relaxed_in": "r²SCAN+U (U = 1.7 eV on Mn)", "starting_structure": "a calculated one from the Materials Project"}, "values": {"mean_charges_e": {"Ba": 1.7, "Mn": 1.59, "P": 3.87, "O": -1.58}, "mean_basin_volumes_Å3": {"Ba": 24.0, "Mn": 11.4, "P": 2.8, "O": 16.0}}, "ground_state": {"method": "r²SCAN+U", "program": "our DFT code", "energy_above_hull_meV_per_atom": 0, "magnetic_order": "antiferromagnetic"}, "run_times": {"this_property": ["Our DFT code, r²SCAN+U single point with Bader charges (88 atoms, 36 k-points, spin-polarised): 4.3 min on 16 vCPUs (AMD EPYC)."]}}